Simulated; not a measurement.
{"formula": "Ag5Ga", "space_group": "C2/m", "property": "relaxed structure and formation energy", "method": {"name": "r²SCAN", "program": "dft", "known_error": "On alloys and other crystals with few anions or none in our tests, it missed measured formation enthalpies by 0.05 eV per atom and volumes by 1.5% on average. Its competing phases and elements may have used any of our builds. Put on one zero, their energies agreed within 0.13 meV per atom in nine of ten, but about one magnetic run in fifty ended in another state."}, "notes": ["A learned potential took the relaxation's first steps, and DFT finished it. No distortion of lower symmetry was looked for, except any that an order of spins or orbitals brings, so the crystal may be unstable against one.", "The hull is built from a list of measured and predicted phases of these elements, in the same method. Most of those were relaxed by a learned potential and then loosely by DFT, which in a few left the potential's cell as it was.", "In our tests the cohesive energies of 22 transition metals missed by 0.4 eV per atom on average, and a compound carries its elements' errors in proportion.", "The states at the Fermi level are averaged over about 0.1 eV.", "A label such as Ag1 counts that element's sites, in the structure's order.", "The formation energy is relative to fcc Ag and α-Ga.", "Our list of phases has no other structure of this formula, so none was compared."], "structure": {"cell": {"a": 5.015, "b": 8.666, "c": 5.005, "beta": 109.77}, "sites": [["Ag", "2a", 0, 0, 0], ["Ag", "4g", 0, 0.3361, 0], ["Ag", "4h", 0, 0.167, 0.5], ["Ga", "2d", 0, 0.5, 0.5]], "relaxed_in": "r²SCAN", "before_relaxation": {"source": "a calculated one from the Alexandria database", "space_group": "C2/m", "cell": {"a": 5.045, "b": 8.894, "c": 5.018, "beta": 109.9}, "sites": [["Ag", "2a", 0, 0, 0], ["Ag", "4g", 0, 0.3364, 0], ["Ag", "4h", 0, 0.1658, 0.5], ["Ga", "2d", 0, 0.5, 0.5]]}}, "values": {"formation_energy_eV_per_atom": 0.004, "energy_above_hull_meV_per_atom": 15, "cohesive_energy_eV_per_atom": 2.86, "band_gap_eV": 0.0, "states_at_fermi_level_per_eV_per_atom": 0.28, "unenhanced_sommerfeld_coefficient_mJ_per_K2_per_mol_of_atoms": 0.67, "density_g_per_cm3": 9.88, "volume_Å3_per_atom": 17.06, "magnetic_order": "none", "dimensions_of_bonding": 3, "is_polar": false, "nearest_neighbours_Å": {"Ag–Ag": 2.84, "Ag–Ga": 2.88}, "neighbours": {"Ag1": "10 Ag (4 at 2.88, 4 at 2.89 and 2 at 2.91 Å) and 2 Ga at 2.88 Å [cuboctahedron]", "Ag2": "10 Ag at 2.84 to 2.92 Å and 2 Ga at 2.88 Å [cuboctahedron]", "Ag3": "9 Ag (2 at 2.88, 5 at 2.89 and 2 at 2.90 Å) and 3 Ga (1 at 2.89 and 2 at 2.90 Å) [cuboctahedron]", "Ga": "12 Ag (6 at 2.88, 2 at 2.89 and 4 at 2.90 Å) [cuboctahedron]"}, "lowest_mixture_of_other_formulas": [{"formula": "Ag7Ga2", "space_group": "P-62m", "share_of_atoms": 0.75, "formation_energy_eV_per_atom": -0.014, "structure_is_by_analogy": true}, {"formula": "Ag", "share_of_atoms": 0.25}], "energy_above_that_mixture_meV_per_atom": 15}, "notes_on_the_results": {"notes": ["The relaxed crystal is itself among the listed phases, one from Alexandria.", "No lower state came from starting with parallel or opposed spins."]}, "run_times": {"relaxation_and_ground_state": ["The learned potential PET-MAD, first guess at the structure, which DFT may not use (6 atoms): 10 s on 4 vCPUs (Intel Xeon).", "r²SCAN single point, 9 runs: from 6 s (6 atoms, 288 k-points, light settings) to 48 s (12 atoms, 144 k-points, spin-polarised, light settings) on 4 vCPUs, summing to 2.8 min.", "r²SCAN single point (12 atoms, 144 k-points, spin-polarised, light settings): 13 s on 16 vCPUs (AMD EPYC).", "r²SCAN relaxation (6 atoms, 448 k-points, 6 steps): 16 s on 4 vCPUs (AMD EPYC 9R45).", "r²SCAN relaxation (6 atoms, 10×10×10 k-mesh, 5 steps): 4 s on one H100 GPU.", "r²SCAN single point with band energies (6 atoms, 8×8×8 k-mesh, bands at 631 k-points): 30 s on 4 vCPUs (AMD EPYC).", "Together these used 19 vCPU-minutes and 4 s of an H100."]}}